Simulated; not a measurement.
{"formula": "KCaTmBr6", "space_group": "P-31c", "property": "effective masses", "method": {"name": "r²SCAN+rVV10 without spin–orbit coupling or phonons, as the bare bands' conductivity masses, averaged over each edge's carriers at 300 K", "program": "Our DFT code and BoltzTraP2 26.3.1"}, "notes": ["A carrier's mass is the harmonic mean over directions.", "The distance to the next band is the least at one k-point, among the states within 0.1 eV of the edge.", "Real 4f levels, which are left out, can lie within the gap, and then take the place of a band edge.", "Coordinates of k are in the reciprocal axes of the conventional cell.", "The remaining notes are on the crystal's structure and ground state.", "Tm is calculated as trivalent, with its 4f electrons held in the core, so their moment and levels are left out. Its PAW file is pslibrary's, regenerated with an added f projector that was set by agreement with VASP.", "Tm's empty 4f level may really lie below the conduction band, and narrow the gap.", "The gap in r²SCAN+rVV10 is usually too narrow, unless a real 4f level lies inside it."], "caution": "Some of these results are doubtful; see the notes after them.", "structure": {"cell": {"a": 7.293, "c": 13.608}, "sites": [["K", "2b", 0, 0, 0], ["Ca", "2c", "1/3", "2/3", 0.25], ["Tm", "2d", "2/3", "1/3", 0.25], ["Br", "12i", 0.0132, 0.3743, 0.6323]], "relaxed_in": "r²SCAN+rVV10", "starting_structure": "a calculated one from the Alexandria database"}, "values": {"electron_mass_mₑ": 3.0, "electron_masses_by_direction_mₑ": {"in the ab plane": 2.3, "along c": 8.2}, "electron_density_of_states_mass_mₑ": 5.6, "effective_density_of_conduction_states_at_300_K_per_cm3": 3.3e+20, "conduction_bottom_at": "M", "distance_to_the_next_conduction_band_eV": 0.0, "hole_mass_mₑ": 3.5, "hole_masses_by_direction_mₑ": {"in the ab plane": 15, "along c": 1.4}, "hole_density_of_states_mass_mₑ": 9.0, "effective_density_of_valence_states_at_300_K_per_cm3": 6.8e+20, "valence_top_at": "near k = (0.22, 0, 0)", "distance_to_the_next_valence_band_eV": 0.0}, "ground_state": {"method": "r²SCAN+rVV10", "program": "our DFT code", "energy_above_hull_meV_per_atom": 6, "magnetic_order_without_4f_moments": "none"}, "notes_on_the_results": {"on_the_method": {"known_error": "We have no test on bands as narrow as its electrons' and holes', whose masses depend strongly on the functional, and whose real carriers often hop as small polarons."}}, "run_times": {"this_property": ["Our DFT code, r²SCAN+rVV10 single point with band energies, 5 runs (18 atoms, 32 k-points): from 18 s (bands at 17 k-points) to 85 s (bands at 320 k-points) on 16 vCPUs (Intel Xeon), summing to 3.7 min.", "Our DFT code, r²SCAN+rVV10 single point with band energies, 2 runs (18 atoms, 32 k-points): 26 s (bands at 1 k-point) and 30 s (bands at 3 k-points) on 4 vCPUs (Intel Xeon).", "BoltzTraP2, band interpolation and Boltzmann transport (18 atoms, 17 bands, 357 irreducible k-points): 10 s on 4 vCPUs (AMD EPYC).", "Together these used 64 vCPU-minutes."]}}